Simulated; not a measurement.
{"formula": "TlWSbO6", "space_group": "Ima2", "property": "Mössbauer parameters", "of": {"nucleus": "121Sb"}, "method": {"name": "r²SCAN", "program": "dft", "known_error": "In our tests its isomer shifts missed 16 measured ones by 0.5 mm/s on average, and its quadrupole couplings missed 83 measured ones of various elements, three of them Sb's, by 10% in the median."}, "notes": ["The parameters are for atoms at rest. Velocities are for the γ ray of 37.13 keV. The coupling is eQVzz, for the ground level's tabulated quadrupole moment Q of −543 mb (Stone, IAEA, INDC(NDS)-0833, 2021).", "The isomer shift is against InSb, from the density at the nucleus by a straight line that is fitted to the measured shifts of 16 sites. In our tests that line put InSb itself at +0.47 mm/s, and not at zero. How well it ranks similar crystals hasn't been tested.", "Spin–orbit coupling is left out, which can move the gradients at and beside Tl, W and Sb. In our tests it moved some heavy elements' by next to nothing, and Bi's in Bi₂Se₃ by over half.", "The remaining notes are on the crystal's structure and ground state.", "In a wide-gap oxide of Ti, V, Nb, Ta, Mo or W, the gap in r²SCAN is typically 0 to 15% below the measured edge of absorption, by our tests."], "values": {"sites": {"Sb": {"isomer_shift_mm_per_s": 8.83, "quadrupole_coupling_mm_per_s": 1.93, "Vzz_1e21_V_per_m2": -4.41, "asymmetry": 0.42, "Vzz_axis": "along a"}}}, "structure": {"cell": {"a": 7.205, "b": 10.137, "c": 7.501}, "sites": [["Tl", "4b", 0.25, 0.1474, 0], ["W", "4b", 0.25, 0.7382, 0.1857], ["Sb", "4a", 0, 0, 0.4045], ["O", "4b", 0.25, 0.0767, 0.397], ["O", "4b", 0.25, 0.6831, 0.4088], ["O", "8c", 0.0643, 0.6289, 0.716], ["O", "8c", 0.0637, 0.6279, 0.0922]], "relaxed_in": "r²SCAN", "starting_structure": "a calculated one from the Materials Project"}, "ground_state": {"method": "r²SCAN", "program": "dft", "energy_above_hull_meV_per_atom": 0, "magnetic_order": "none"}, "notes_on_the_results": {"notes": ["By Löwdin's projections, Sb's valence shell holds 0.95 s and 1.73 p electrons, of which the p orbital along the axis of Vzz holds 0.59 electrons, and the two across it 0.57 each on average. These counts move charge from anions to cations, so they compare only between sites with like neighbours, and to about 0.03 electron. In our tests an imbalance of under 0.2 electron followed the gradient poorly. In a few test crystals an s electron was worth about −19 mm/s of shift, and a p electron +1."]}, "run_times": {"this_property": ["r²SCAN single point with electric field gradients (18 atoms, 5×5×5 k-mesh): 36 s on 4 vCPUs (Intel Xeon).", "r²SCAN single point (18 atoms, 5×5×5 k-mesh): 51 s on 4 vCPUs (Intel Xeon).", "Together these used 5.8 vCPU-minutes."]}}